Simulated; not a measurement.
{"formula": "ZnNiCr4S8", "space_group": "F-43m", "property": "refractive index and optical absorption", "method": {"name": "r²SCAN by independent particles, moved to HSE06's gap, without excitons, local fields, phonons or spin–orbit coupling", "program": "dft", "known_error": "We have no test on magnets, and in our tests on 54 other crystals with direct gaps over 1.2 eV, it missed the refractive index measured below the gap by 3% on average."}, "notes": ["HSE06 can open a false gap in a magnetic chalcogenide, pnictide or intermetallic compound of V, Cr, Fe, Co or Ni that is really a metal, or make a real gap far too wide: in one of our tests three times the measured one.", "The onsets share the error of HSE06's gap. In our tests on 44 magnetic insulators of 3d metals, HSE06 missed the measured gap, mostly an edge of absorption, by 0.7 eV on average, and was usually too wide.", "Coordinates of k are in the reciprocal axes of the conventional cell.", "The remaining notes are on the crystal's structure and ground state.", "r²SCAN's large moments can open a gap in a chalcogenide or pnictide of Fe, Co or Ni that is really a metal, as FeSe is, though a real gap may also be over twice as wide.", "r²SCAN can choose the wrong magnetic order, or give one to a crystal that really has none."], "caution": "Some of these results are doubtful; see the notes after them.", "structure": {"cell": {"a": 9.935}, "sites": [["Zn", "4a", 0, 0, 0], ["Ni", "4c", 0.25, 0.25, 0.25], ["Cr", "16e", 0.6243, 0.6243, 0.6243], ["S", "16e", 0.3824, 0.3824, 0.3824], ["S", "16e", 0.8654, 0.8654, 0.8654]], "relaxed_in": "r²SCAN", "starting_structure": "a calculated one, made by putting other elements into a structure from the Materials Project or the Crystallography Open Database and relaxing it with the learned potential PET-OMat"}, "values": {"refractive_index_at_long_wavelengths": 2.98, "electronic_permittivity": 8.88, "refractive_index_at_589_nm": 3.49, "abbe_number": null, "onset_of_direct_absorption_at_1_per_μm_eV": 1.81, "onset_above_band_gap_eV": 0.44, "onset_of_direct_absorption_at_10_per_μm_eV": 1.85, "direct_absorption_at_589_nm_per_μm": 21, "efficiency_of_an_ideal_solar_cell_0.5_μm_thick_by_direct_absorption_percent": 18.8}, "ground_state": {"method": "r²SCAN", "program": "dft", "energy_above_hull_meV_per_atom": 3, "magnetic_order": "ferrimagnetic"}, "notes_on_the_results": {"notes": ["Every transition is moved up by 1.25 eV, which makes the least direct gap 1.81 eV, as in HSE06. The band gap in HSE06 is 1.36 eV, and without phonons nothing is absorbed between the two.", "The transition across r²SCAN's least direct gap, at a point near k = (0.81, 0.16, 0.16), is weak: its Kane energy 2|p|²/m is 0.15 eV, as a mean over polarisations. The first transition at that point whose mean Kane energy is 1 eV or more lies 2.59 eV higher. But absorption is strong just above that gap, so the transition across the least direct gap doesn't describe the edge.", "The polarisations' onsets lie close together: their spread, from where one reaches 1 per μm to where all do, is 0.02 eV.", "Up to 9 eV, the mean ε₂, smoothed, has peaks of 7.5 at 2.1 eV, 9.6 at 4.4 eV, 9.2 at 5.4 eV and 8.4 at 6.7 eV.", "Light of 589 nm lies above the direct gap, so the index there is the real part of a complex one, which we haven't tested and which can change fast with the wavelength. The mean index doesn't rise from 656 nm to 486, where it is 3.90 and 2.81, so it has no Abbe number.", "Sunlight (AM1.5G) offers 34.3 mA/cm² above the band gap of 1.36 eV, of which a film 500 nm thick on a mirror, with no reflection at its front, absorbs 19.5 by direct transitions. With only the radiative loss of a perfect absorber with that gap, a film's efficiency would be 18.8%. With so indirect a gap a real film also absorbs with a phonon's help, as silicon does, and could be far more efficient. That is as uncertain as the absorption near the edge.", "The shift exceeds the gap that it corrects, so the strength of the absorption near the edge is uncertain. Where that absorption is strong, the index is uncertain too, even at long wavelengths. In a magnet one shift for all transitions is crude, and those within an ion's own shell, which colour many such crystals, are missing. Its magnetic order, with its orbitals, has less symmetry than the given structure, and so adds to any difference between polarisations. Domains, or warmth, would average that part out.", "The order of its spins splits polarisations that the given structure makes alike, so the spread of the onsets is unsure, and the birefringence may owe something to that order.", "The remaining notes are on the crystal's structure and ground state.", "A distortion to a lower symmetry strains the crystal by up to 1.3% and shifts atoms by up to 0.05 Å, which is averaged out in the structure that is given."]}, "run_times": {"this_property": ["HSE06 single point with band energies (14 atoms, 3×3×3 k-mesh, bands at 5 k-points, spin-polarised): 58 s on 16 vCPUs (AMD EPYC).", "r²SCAN single point with independent-particle optics, 2 runs (14 atoms, 196 k-points, spin-polarised): 35 s (1 k-point for the optics, 45 empty bands) and 4.5 min (75 empty bands) on 16 vCPUs (AMD EPYC).", "Together these used 97 vCPU-minutes."]}}